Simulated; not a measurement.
{"formula": "Hg2Ge2AsP3", "space_group": "C2", "property": "refractive index and optical absorption", "method": {"name": "r²SCAN by independent particles, moved to HSE06's gap, without excitons, local fields, phonons or spin–orbit coupling", "program": "dft"}, "notes": ["Optical spectrum by independent particles, in the DFT code with r²SCAN, without excitons, local fields, phonons or spin–orbit coupling. Every transition is moved up by 0.40 eV, which makes the least direct gap 0.49 eV, as in HSE06. That is also its band gap.", "The remaining notes are on the crystal's structure and ground state.", "The ground state's two gaps alone don't show whether spin–orbit coupling has inverted the bands."], "caution": "Some of these results are doubtful; see the notes after them.", "structure": {"cell": {"a": 12.421, "b": 5.773, "c": 5.803, "beta": 117.37}, "sites": [["Hg", "4c", 0.1303, 0, 0.8684], ["Ge", "4c", 0.1263, 0.4854, 0.38], ["As", "2a", 0, 0.7164, 0], ["P", "2b", 0, 0.2701, 0.5], ["P", "4c", 0.2494, 0.2365, 0.282]], "relaxed_in": "r²SCAN", "starting_structure": "a calculated one from the Open Quantum Materials Database"}, "values": {"refractive_index_at_589_nm": null, "onset_of_direct_absorption_at_1_per_μm_eV": null}, "ground_state": {"method": "r²SCAN", "program": "dft", "energy_above_hull_meV_per_atom": 22, "magnetic_order": "none"}, "notes_on_the_results": {"notes": ["The unshifted direct gap is under 0.15 eV. The dipoles grow as one over that gap, and a shift doesn't shrink them, so the absorption near the edge can be far too high. So none of the figures in these notes is given as a value.", "The transition across r²SCAN's least direct gap, at Γ, is allowed: its Kane energy 2|p|²/m is 4.15 eV, as a mean over polarisations.", "Averaged over polarisations, absorption reaches 1 per μm (10⁴ cm⁻¹) at 0.71 eV, which is 0.22 eV above the band gap of 0.49 eV, and 10 per μm at 1.84 eV. At 589 nm (2.10 eV) it is 30 per μm.", "Some polarisation reaches 1 per μm at 0.50 eV, and at 0.83 eV all of them do, a spread of 0.34 eV. The first polarisation lies nearly perpendicular to the bc plane and the last at 15° from c, 85° apart.", "Up to 7 eV, the mean ε₂ has peaks of 16 at 2.4 eV, 16 at 3.7 eV and 15 at 4.5 eV.", "With the ions held, the mean permittivity is 14.45 in the static limit, for a long-wave index of 3.80 and a birefringence of 0.139. At 589 nm the mean refractive index is 4.80 (4.68 at 52° from a, 4.77 along b and 4.98 at 24° from c), with a birefringence of 0.307. That photon's energy lies above the direct gap, so the index there is the real part of a complex one, and can change fast with the wavelength. The mean index doesn't rise from 656 nm to 486, where it is 4.64 and 3.79, so it has no Abbe number.", "Sunlight (AM1.5G) offers 66.8 mA/cm² above the band gap of 0.49 eV, of which a film 500 nm thick on a mirror, with no reflection at its front, absorbs 60.6. With only the radiative loss of a perfect absorber with that gap, the film's efficiency would be 12.9%.", "The shift exceeds the gap that it corrects, so the strength of the absorption near the edge is uncertain. If p, d or f levels of Hg form a band edge, spin–orbit coupling mixes them, which can shrink the spread between polarisations.", "The remaining notes are on the crystal's structure and ground state.", "In r²SCAN, a gap as narrow as this crystal's is often half the real one, or less."], "on_the_method": {"known_error": "Our tests don't cover a spectrum that fails its checks."}}, "run_times": {"this_property": ["HSE06 single point (8 atoms, 75 k-points): 20 s on 16 vCPUs (AMD EPYC).", "HSE06 single point with band energies (8 atoms, 75 k-points, bands at 5 k-points): 35 s on 16 vCPUs (AMD EPYC).", "r²SCAN single point with independent-particle optics, 2 runs (8 atoms, 320 k-points): 31 s (1 k-point for the optics, 11 empty bands) and 37 min (35 empty bands) on 4 vCPUs (AMD EPYC).", "Together these used 2.7 vCPU-hours."]}}